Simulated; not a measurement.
{"formula": "BaCu4TiO(PO4)4", "space_group": "P42_12", "property": "band gap and magnetic moments under pressure", "method": {"name": "r²SCAN, from cells of slightly less and more volume with the shape and atoms relaxed, at 0 K", "program": "dft", "known_error": "In our tests of r²SCAN on nine mostly stiff crystals without moments, the gap's dE/d ln V was on average 1.0 eV from the measured one and its dE/dP 7 meV per GPa, though a soft crystal's error per GPa can be many times that, and those tests say nothing of a magnet's slopes."}, "notes": ["The remaining notes are on the crystal's structure and ground state.", "r²SCAN can choose the wrong magnetic order, or give one to a crystal that really has none."], "caution": "Some of these results are doubtful; see the notes after them.", "values": {"gap_slope_with_pressure_meV_per_GPa": null, "gap_slope_with_log_volume_eV": null, "least_direct_gap_slope_with_log_volume_eV": -1.27, "log_moment_slope_with_log_volume": -0.02, "hydrostatic_bulk_modulus_GPa": 79.0}, "structure": {"cell": {"a": 9.604, "c": 7.147}, "sites": [["Ba", "2a", 0, 0, 0], ["Cu", "8g", 0.0133, 0.2684, 0.4033], ["Ti", "2c", 0, 0.5, 0.9801], ["P", "8g", 0.1912, 0.7201, 0.7389], ["O", "2c", 0, 0.5, 0.2175], ["O", "8g", 0.1091, 0.6645, 0.9065], ["O", "8g", 0.123, 0.8379, 0.2698], ["O", "8g", 0.1346, 0.6512, 0.5545], ["O", "8g", 0.1543, 0.182, 0.2463]], "relaxed_in": "r²SCAN", "starting_structure": "a measured one from the Crystallography Open Database"}, "ground_state": {"method": "r²SCAN", "program": "dft", "energy_above_hull_meV_per_atom": 0, "band_gap_eV": 1.84, "magnetic_order": "antiferromagnetic"}, "notes_on_the_results": {"notes": ["With 2% less and more volume (steps of 0.02 in ln V), and the shape and atoms relaxed, in the same magnetic order, the pressure changes by +1.67 and −1.49 GPa, which is a bulk modulus of 79.0 GPa. Each 1% of volume changes a by 0.28% and c by 0.44%.", "The r²SCAN gap changes by +12 meV when squeezed and by −30 meV when stretched. Those make no single slope, as the top of the valence bands moves to another k-point when squeezed. The squeezed side alone gives a dE/d ln V of −0.58 eV and the stretched side −1.50, and neither counts as a result.", "The least direct gap changes by +23 meV when squeezed and by −27 meV when stretched, so its dE/d ln V is −1.27 eV and its dE/dP is 16.1 meV per GPa.", "The integral of the spin density's size, which is 0.15 μB per atom, changes by +0.03% when squeezed and by −0.05% when stretched, so d ln m/d ln V is −0.02.", "The remaining notes are on the crystal's structure and ground state.", "Without a U, the gap in r²SCAN of a compound with moments on an open d shell can be several times too narrow."]}, "run_times": {"this_property": ["r²SCAN relaxation in a fixed cell, 5 runs (54 atoms, 72 k-points, spin-polarised): from 3.1 min (2 steps) to 7.0 min (8 steps) on 16 vCPUs (AMD EPYC), summing to 25 min.", "r²SCAN single point with band energies, 3 runs (54 atoms, 72 k-points, spin-polarised): from 2.6 min to 2.7 min (both of those: bands at 41 k-points) on 16 vCPUs (AMD EPYC), summing to 8.0 min.", "Together these used 8.7 vCPU-hours."]}}